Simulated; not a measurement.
{"formula": "La2FeIr3P4", "space_group": "P-4m2", "property": "orbital make-up of the electronic states", "method": {"name": "r²SCAN, with Löwdin's projections of the states", "program": "our DFT code", "known_error": "In our tests on 61 crystals, our DFT code and VASP agreed within 0.05 eV on a centre and 1 point on a share nine times in ten, but another choice of orbitals often changes a share by 10 to 60% of itself, and typically moves a centre by 0.1 eV, or by 0.3 for an early metal's d and 0.7 for a metal's p."}, "notes": ["Our DFT code projects the states on free atoms' orbitals, made orthogonal by Löwdin's method, and our own script averages over energy, so counts and shares are approximate.", "A shell's centre is the mean energy of the middle 80% of its filled states, over all its element's atoms, and its marks are the means around their 10% and 90% points. Its count includes its share of the bonds, so a formally empty shell has one too.", "Energies are from the Fermi level, and states are counted down to −12 eV, or −17 for La 5d and P 3p. A shell may have gaps between its marks, so its centre is a mean and needn't be a level. Weight in a distant band can pull a mark far out, and the centre too.", "Densities of states are of both spins, and are converged to about 5%, except beside narrow peaks and in dips. Those at the Fermi level are averaged over about 0.1 eV, so beside a steep edge they take in its tail.", "The rest of the states lies in shells that aren't named, such as most elements' outer s, or in no orbital, as between the atoms. Most metals' empty p shells aren't projected on, so their neighbours' counts and shares take in part of that weight.", "The d shell of La is wide enough to take in part of the neighbours' states, so its weight in the filled states and at the Fermi level can be too high.", "The f shell of La is empty in the free atom, so its count is mixed in from other states, and its weight in the filled states and at the Fermi level depends much on the projection.", "These states are calculated without spin–orbit coupling, which would split Ir 5d.", "The remaining notes are on the crystal's structure and ground state.", "r²SCAN puts the magnetic metals Cr, Fe and Co too low in energy beside many of their compounds, so one that has been made can seem unstable, most of all where that element is among its competing phases.", "r²SCAN can give a metal moments that are too large, or that the real one lacks, and can choose the wrong order."], "values": {"filled_shells": {"La 5d": {"electrons_per_atom": 2.3, "centre_eV": -3.3, "lower_mark_eV": null, "upper_mark_eV": -0.6}, "La 4f": {"electrons_per_atom": 0.2, "centre_eV": -2.13, "lower_mark_eV": -6.0, "upper_mark_eV": -0.4}, "Fe 3d": {"electrons_per_atom": 6.7, "centre_eV": -2.76, "lower_mark_eV": -4.8, "upper_mark_eV": -0.6}, "Ir 5d": {"electrons_per_atom": 8.0, "centre_eV": -3.48, "lower_mark_eV": -6.2, "upper_mark_eV": -1.2}, "P 3p": {"electrons_per_atom": 3.5, "centre_eV": -4.79, "lower_mark_eV": -7.2, "upper_mark_eV": -1.2}}, "states_at_the_fermi_level_per_eV_per_atom": 0.47, "mean_states_per_eV_per_atom_in_ranges_from_the_fermi_level": {"−1.5 to 0 eV": 0.6, "−0.3 to 0 eV": 0.45, "0 to 0.3 eV": 0.51, "0 to 1.5 eV": 0.39}, "shares_at_the_fermi_level_percent": {"Fe 3d": 29, "Ir 5d": 22, "La 5d": 18, "P 3p": 16, "La 4f": 3, "the rest": 11}, "states_at_the_fermi_level_per_eV_per_atom_of_its_element": {"La 5d": 0.43, "La 4f": 0.076, "Fe 3d": 1.37, "Ir 5d": 0.34, "P 3p": 0.19}}, "structure": {"cell": {"a": 4.235, "c": 9.499}, "sites": [["La", "2g", 0, 0.5, 0.2582], ["Fe", "1a", 0, 0, 0], ["Ir", "1b", 0.5, 0.5, 0], ["Ir", "2g", 0, 0.5, 0.6103], ["P", "1c", 0.5, 0.5, 0.5], ["P", "1d", 0, 0, 0.5], ["P", "2g", 0, 0.5, 0.8715]], "relaxed_in": "r²SCAN", "starting_structure": "a calculated one from the Alexandria database"}, "ground_state": {"method": "r²SCAN", "program": "our DFT code", "energy_above_hull_meV_per_atom": 31, "magnetic_order": "antiferromagnetic"}, "notes_on_the_results": {"notes": ["Part of La 5d lies far down, among the s bands, which pull its lower mark down to −9.8 eV, so that isn't given as a value.", "Within 1.5 eV of the Fermi level the density of states, per eV and atom and averaged over about 0.1 eV, is highest (0.83) at −0.90 eV. Within 1.5 eV of the Fermi level it is lowest (0.20) at +1.20 eV."]}, "run_times": {"this_property": ["Our DFT code, r²SCAN single point with density of states (20 atoms, 6×6×6 k-mesh, 12×12×12 k-mesh for the density of states, spin-polarised): 3.9 min on 16 vCPUs (AMD EPYC)."]}}